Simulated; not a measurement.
{"material": "ZrO2 with Gd on 3.12% of the cation sites, Sc on 3.12% of the cation sites and compensating vacancies on 1.56% of the O sites, stress-free", "wanted": "its permittivity, stiffness and piezoelectric constants", "series": ["ZrO2 with 1 X on cation sites, 1 Sc on cation sites and 1 anion vacancy, in a cell of 32 formula units, stress-free: the element X changes", "Fluorite oxides with 1 Gd on cation sites, 1 Sc on cation sites and 1 anion vacancy, in a cell of 32 formula units, stress-free: the host changes", "ZrO2 with n Gd on cation sites, n Sc on cation sites and n anion vacancies, in a cell of 32 formula units, stress-free: the number n changes"], "method": "Plane-wave PAW DFT in our DFT code, at 0 K, in a neutral periodic cell of 32 formula units, Zr30GdScO63, with a smooth cutoff centred at 570 eV (510 in HSE06). Structures were searched with the learned potential PET-MAD, and relaxed on the forces of r²SCAN+rVV10. The cations are in one fixed quasi-random arrangement. Vacancies and guest anions are on the lowest sites that a search of each stress-free phase found. The search for the tetragonal phase leans against forms in which Hf and Zr lose their eighth bond, so such a form can lie lower. The cell's edges are relaxed and its angles held, but for the monoclinic one. The 4f shell of Gd is held in the core. Values in r²SCAN, PBEsol, LDA and HSE06 are each relaxed again in that functional, on its own lattice. Gaps are between the last filled and the first empty level on four k-points that include Γ, after a search for lower electronic states. Optical permittivities and Born charges are by perturbation theory, on k-points that our DFT code refines. The ions' harmonic response, the stiffness and the Berry phases are by finite differences on the k-point (¼, ¼, ¼), and in HSE06 on those four points.", "definitions": "Permittivities are relative and at fixed strain, stiffnesses are at fixed field, and piezoelectric constants are the proper ones. All are those of one domain, with no part from moving walls, hopping defects or a change of phase. Axes 1, 2 and 3 are x, y and z, which lie along or near each cell's a, b and c. In the polar phase a is the long axis, and c points along the polarisation as counted from the fluorite structure. The tetragonal phase has a cell like the fluorite's, and its fourfold axis is that of its largest shift, which is usually a. d33f is along c, with the plane across it clamped. A mean is a third of the trace. The effective polar frequency is that at which one vibration with all the Born charges' strength would give the ions' part of the permittivity. The shifts are means along axis 3, for a field or a strain along it, and linearity is tested only there. Coordinations are Hoppe's effective ones.", "known_errors": ["Mean errors of r²SCAN+rVV10 against measurements at room temperature, with marks that were set beforehand: monoclinic and polar fluorites' static permittivity, 17% on 4 values (mark 25%); bulk yttria-stabilised zirconia's static permittivity, 21% on 4 values (mark 20%) and 44% on 1 change with doping, which misses; doped tetragonal and cubic films' static permittivity, 41% on 6 values (mark 25%), which misses; yttria-stabilised zirconia's optical permittivity, 9% on 1 value (mark 10%).", "For HfO2 and its alloys alone, the sizes were off by these amounts: static permittivity −31 to +145% (8 values).", "For ZrO2 and its alloys alone, the sizes were off by these amounts: static permittivity −11 to +27% (6 values); optical permittivity +9% (1 value).", "Laboratories differ by up to about half on these permittivities. Stiffnesses, piezoelectric constants, strained films and uncompensated vacancies weren't checked against measurements.", "Against denser k-meshes, in one or two doped cells, the semilocal permittivities, stiffnesses and e33 moved by 0.2% at most, and the shears' e by under 2%, but the one k-point splits tetragonal HfO2's two equal principal values by up to 6%.", "In 16 polar cells VASP, along our DFT code's patterns of shifts, differed on average by 2.9% in the ions' part of ε33, 3.7% in e33 and 0.6% in C33.", "In 3 doped hafnias, the standard deviation between two or three quasi-random arrangements was 0 to 2% in the monoclinic phase's mean static permittivity, 1 to 5% in the polar one's, 18 to 39% in the tetragonal one's and 7 to 43% in e33.", "In 5 doped zirconias, the standard deviation between two or three quasi-random arrangements was 0 to 1% in the monoclinic phase's mean static permittivity, 1 to 10% in the polar one's, 2 to 7% in the tetragonal one's and 3 to 32% in e33."], "phases": {"polar orthorhombic (Pca2₁)": {"mean_static_permittivity": {"r²SCAN+rVV10": 24.9, "r²SCAN": 25.7, "PBEsol": 26.2, "LDA": 24.6, "HSE06": 24.7}, "static_permittivity_11_22_33": {"r²SCAN+rVV10": [21.1, 26.3, 27.4], "r²SCAN": [21.6, 27.4, 28.2], "PBEsol": [22.3, 28.2, 28.2], "LDA": [21.0, 26.2, 26.6], "HSE06": [20.8, 26.2, 27.1]}, "mean_optical_permittivity": {"r²SCAN+rVV10": 4.99, "r²SCAN": 4.97, "PBEsol": 5.44, "LDA": 5.42, "HSE06": 4.62}, "e33_C_per_m2": {"r²SCAN+rVV10": -1.49, "r²SCAN": -1.3, "PBEsol": -1.39, "LDA": -1.63, "HSE06": -1.21}, "e31_C_per_m2": {"r²SCAN+rVV10": -1.36, "r²SCAN": -1.61, "PBEsol": -1.27, "LDA": -0.89, "HSE06": -1.69}, "e32_C_per_m2": {"r²SCAN+rVV10": -1.67, "r²SCAN": -1.65, "PBEsol": -1.57, "LDA": -1.52, "HSE06": -1.55}, "e15_C_per_m2": {"r²SCAN+rVV10": -0.2, "r²SCAN": -0.25, "PBEsol": -0.2, "LDA": -0.12, "HSE06": -0.27}, "e24_C_per_m2": {"r²SCAN+rVV10": 0.74, "r²SCAN": 0.74, "PBEsol": 0.78, "LDA": 0.8, "HSE06": 0.65}, "d33_pm_per_V": {"r²SCAN+rVV10": -2.5, "r²SCAN": -1.7, "PBEsol": -2.4, "LDA": -3.4, "HSE06": -1.4}, "d31_pm_per_V": {"r²SCAN+rVV10": -1.8, "r²SCAN": -3.2, "PBEsol": -1.7, "LDA": 0.0, "HSE06": -3.7}, "d32_pm_per_V": {"r²SCAN+rVV10": -2.9, "r²SCAN": -2.7, "PBEsol": -2.8, "LDA": -2.8, "HSE06": -2.3}, "d15_pm_per_V": {"r²SCAN+rVV10": -2.5, "r²SCAN": -3.3, "PBEsol": -2.7, "LDA": -1.4, "HSE06": -3.7}, "d24_pm_per_V": {"r²SCAN+rVV10": 9.1, "r²SCAN": 9.3, "PBEsol": 10.3, "LDA": 10.0, "HSE06": 7.9}, "d33f_pm_per_V": {"r²SCAN+rVV10": -4.01, "r²SCAN": -3.47, "PBEsol": -3.88, "LDA": -4.4, "HSE06": -3.12}, "C11_C22_C33_GPa": {"r²SCAN+rVV10": [359, 375, 371], "r²SCAN": [339, 374, 374], "PBEsol": [348, 363, 360], "LDA": [383, 382, 372], "HSE06": [336, 389, 389]}, "C23_C13_C12_GPa": {"r²SCAN+rVV10": [127, 112, 145], "r²SCAN": [126, 104, 135], "PBEsol": [126, 113, 143], "LDA": [134, 130, 163], "HSE06": [130, 102, 133]}, "C44_C55_C66_GPa": {"r²SCAN+rVV10": [81, 80, 113], "r²SCAN": [79, 74, 109], "PBEsol": [76, 75, 108], "LDA": [80, 84, 117], "HSE06": [83, 73, 109]}, "Hill_bulk_and_shear_moduli_GPa": {"r²SCAN+rVV10": [208, 101], "r²SCAN": [202, 98], "PBEsol": [204, 96], "LDA": [221, 102], "HSE06": [204, 100]}, "gap_eV": {"r²SCAN+rVV10": 3.8, "r²SCAN": 3.87, "PBEsol": 3.42, "LDA": 3.38, "HSE06": 5.02}, "lattice_constants_A": {"r²SCAN+rVV10": [5.273, 5.073, 5.107], "r²SCAN": [5.288, 5.085, 5.12], "PBEsol": [5.259, 5.063, 5.094], "LDA": [5.214, 5.028, 5.054], "HSE06": [5.271, 5.07, 5.106]}, "what_explains_them_in_r²SCAN+rVV10": {"volume_per_cation_site_A3": 34.16, "density_g_per_cm3": 5.996, "by_element": {"Gd": {"coordination": 6.8, "bond_A": 2.295, "bader_charge_e": 2.21, "mean_born_charge_e": 4.06, "shift_against_O_pm_per_MV_per_cm": 1.11, "shift_against_O_pm_per_percent_of_strain": -1.77}, "Zr": {"coordination": 6.7, "bond_A": 2.144, "bader_charge_e": 2.69, "mean_born_charge_e": 5.35, "shift_against_O_pm_per_MV_per_cm": 0.93, "shift_against_O_pm_per_percent_of_strain": -1.1}, "Sc": {"coordination": 5.8, "bond_A": 2.118, "bader_charge_e": 2.1, "mean_born_charge_e": 3.85, "shift_against_O_pm_per_MV_per_cm": 1.13, "shift_against_O_pm_per_percent_of_strain": -1.56}, "O": {"coordination": 3.4, "bond_A": 2.145, "bader_charge_e": -1.35, "mean_born_charge_e": -2.67}}, "largest_shear_stress_that_the_held_shape_leaves_GPa": 0.8, "anions'_mean_polar_shift_A": 0.272, "vacancies'_and_guest_anions'_sites": [{"what": "anion vacancy", "bonded_sites": ["Sc", "Zr", "Zr"], "nearest_dopant_A": 2.0}], "effective_polar_frequency_per_cm": 302, "ions'_part_of_the_permittivity_33": {"linear": 22.4, "between fields of ±1 MV/cm": 22.5}, "with_the_ions_clamped": {"e33_C_per_m2": 0.62, "C33_GPa": 418}, "ions'_part_of_e33_C_per_m2": {"linear": -2.1, "between strains of ±0.5%": -2.11}}}, "tetragonal (P4₂/nmc)": {"mean_static_permittivity": {"r²SCAN+rVV10": 44.8, "r²SCAN": 51.5, "PBEsol": 48.0, "LDA": 38.0, "HSE06": 47.8}, "static_permittivity's_principal_values": {"r²SCAN+rVV10": [19.7, 54.5, 60.0], "r²SCAN": [19.5, 65.2, 69.8], "PBEsol": [21.2, 57.7, 65.1], "LDA": [21.9, 43.8, 48.3], "HSE06": [19.8, 61.0, 62.6]}, "mean_optical_permittivity": {"r²SCAN+rVV10": 5.05, "r²SCAN": 5.02, "PBEsol": 5.52, "LDA": 5.53, "HSE06": 4.68}, "Hill_bulk_and_shear_moduli_GPa": {"r²SCAN+rVV10": [188, 70]}, "gap_eV": {"r²SCAN+rVV10": 4.47, "r²SCAN": 4.48, "PBEsol": 3.91, "LDA": 3.88, "HSE06": 5.62}, "lattice_constants_A": {"r²SCAN+rVV10": [5.188, 5.092, 5.092], "r²SCAN": [5.213, 5.103, 5.104], "PBEsol": [5.166, 5.079, 5.079], "LDA": [5.101, 5.04, 5.04], "HSE06": [5.189, 5.087, 5.087]}, "share_of_Hf_and_Zr_with_eight_bonds_of_those_that_vacancies_allow": {"r²SCAN+rVV10": 1.0, "r²SCAN": 0.99, "PBEsol": 1.0, "LDA": 1.0, "HSE06": 0.99}, "what_explains_them_in_r²SCAN+rVV10": {"volume_per_cation_site_A3": 33.63, "density_g_per_cm3": 6.091, "by_element": {"Gd": {"coordination": 7.8, "bond_A": 2.346, "bader_charge_e": 2.22, "mean_born_charge_e": 4.06, "shift_against_O_pm_per_MV_per_cm": 1.06}, "Zr": {"coordination": 6.7, "bond_A": 2.157, "bader_charge_e": 2.7, "mean_born_charge_e": 5.43, "shift_against_O_pm_per_MV_per_cm": 2.09}, "Sc": {"coordination": 6.0, "bond_A": 2.14, "bader_charge_e": 2.12, "mean_born_charge_e": 3.92, "shift_against_O_pm_per_MV_per_cm": 2.09}, "O": {"coordination": 3.4, "bond_A": 2.16, "bader_charge_e": -1.35, "mean_born_charge_e": -2.71}}, "largest_shear_stress_that_the_held_shape_leaves_GPa": 0.5, "anions'_mean_tetragonal_shift_along_a_b_c_A": [0.24, 0.03, 0.02], "vacancies'_and_guest_anions'_sites": [{"what": "anion vacancy", "bonded_sites": ["Sc", "Zr", "Zr", "Zr"], "nearest_dopant_A": 2.1}], "effective_polar_frequency_per_cm": 216, "ions'_part_of_the_permittivity_33": {"linear": 52.1, "between fields of ±1 MV/cm": 52.0}}}, "monoclinic (P2₁/c)": {"mean_static_permittivity": {"r²SCAN+rVV10": 19.5, "r²SCAN": 19.9, "PBEsol": 20.4, "LDA": 19.2, "HSE06": 19.2}, "static_permittivity's_principal_values": {"r²SCAN+rVV10": [16.2, 20.5, 22.0], "r²SCAN": [16.7, 20.9, 22.3], "PBEsol": [17.0, 21.3, 23.0], "LDA": [16.0, 20.0, 21.7], "HSE06": [16.3, 19.9, 21.3]}, "mean_optical_permittivity": {"r²SCAN+rVV10": 4.83, "r²SCAN": 4.79, "PBEsol": 5.23, "LDA": 5.23, "HSE06": 4.45}, "Hill_bulk_and_shear_moduli_GPa": {"r²SCAN+rVV10": [169, 90]}, "gap_eV": {"r²SCAN+rVV10": 3.98, "r²SCAN": 4.02, "PBEsol": 3.55, "LDA": 3.53, "HSE06": 5.15}, "lattice_constants_A": {"r²SCAN+rVV10": [5.292, 5.145, 5.238], "r²SCAN": [5.329, 5.169, 5.236], "PBEsol": [5.297, 5.144, 5.218], "LDA": [5.241, 5.101, 5.187], "HSE06": [5.324, 5.166, 5.209]}, "what_explains_them_in_r²SCAN+rVV10": {"angles_deg": [90.0, 90.0, 99.1], "volume_per_cation_site_A3": 35.21, "density_g_per_cm3": 5.817, "by_element": {"Gd": {"coordination": 6.7, "bond_A": 2.283, "bader_charge_e": 2.2, "mean_born_charge_e": 4.01, "shift_against_O_pm_per_MV_per_cm": 0.51}, "Zr": {"coordination": 6.7, "bond_A": 2.141, "bader_charge_e": 2.68, "mean_born_charge_e": 5.27, "shift_against_O_pm_per_MV_per_cm": 0.57}, "Sc": {"coordination": 5.9, "bond_A": 2.114, "bader_charge_e": 2.09, "mean_born_charge_e": 3.81, "shift_against_O_pm_per_MV_per_cm": 0.49}, "O": {"coordination": 3.4, "bond_A": 2.143, "bader_charge_e": -1.34, "mean_born_charge_e": -2.64}}, "largest_shear_stress_that_the_held_shape_leaves_GPa": 0.8, "vacancies'_and_guest_anions'_sites": [{"what": "anion vacancy", "bonded_sites": ["Sc", "Zr", "Zr"], "nearest_dopant_A": 2.1}], "effective_polar_frequency_per_cm": 345, "ions'_part_of_the_permittivity_33": {"linear": 15.5, "between fields of ±1 MV/cm": 15.5}}}}, "changes": {"from": "ZrO2, stress-free", "the polar phase's mean static permittivity": {"r²SCAN+rVV10": -0.1, "r²SCAN": -0.1, "PBEsol": -0.2, "LDA": 0.1, "HSE06": -0.1, "methods_agree_on_the_sign": "too close to tell"}, "the polar phase's e33, in C/m²": {"r²SCAN+rVV10": 0.17, "r²SCAN": 0.18, "PBEsol": 0.17, "LDA": 0.15, "HSE06": 0.2, "methods_agree_on_the_sign": "yes"}, "the polar phase's d33 with its plane clamped, in pm/V": {"r²SCAN+rVV10": 0.42, "r²SCAN": 0.43, "PBEsol": 0.41, "LDA": 0.36, "HSE06": 0.44, "methods_agree_on_the_sign": "yes"}, "the tetragonal phase's mean static permittivity": {"r²SCAN+rVV10": -3.9, "r²SCAN": -5.3, "PBEsol": -3.5, "LDA": -2.2, "HSE06": -4.5, "methods_agree_on_the_sign": "yes"}, "the monoclinic phase's mean static permittivity": {"r²SCAN+rVV10": -0.3, "r²SCAN": -0.2, "PBEsol": -0.2, "LDA": -0.3, "HSE06": 0.0, "methods_agree_on_the_sign": "too close to tell"}}, "r²SCAN+rVV10_structure_of_the_polar_phase": {"cell_A": [[10.547, 0.0, 0.0], [0.0, 10.147, 0.0], [0.0, 0.0, 10.213]], "fractional_positions": {"Gd": "0.9894 0.9967 0.9972", "Zr": "0.9837 0.9911 0.5022; 0.0126 0.7528 0.7502; 0.0160 0.7587 0.2504; 0.9824 0.4919 0.9983; 0.9834 0.4916 0.4995; 0.0176 0.2565 0.7505; 0.0164 0.2615 0.2514; 0.7638 0.9878 0.7468; 0.7665 0.9950 0.2552; 0.7406 0.7675 0.0168; 0.7360 0.7561 0.5000; 0.7652 0.4925 0.2509; 0.7347 0.2597 0.0018; 0.7337 0.2562 0.4979; 0.4843 0.9933 0.9961; 0.4840 0.9955 0.4971; 0.4979 0.7639 0.7400; 0.5134 0.7599 0.2491; 0.4880 0.4915 0.0021; 0.4875 0.4899 0.5033; 0.5180 0.2591 0.7521; 0.5142 0.2595 0.2497; 0.2595 0.9925 0.7492; 0.2653 0.9926 0.2482; 0.2344 0.7563 0.9991; 0.2318 0.7584 0.4979; 0.2675 0.4886 0.7508; 0.2669 0.4930 0.2523; 0.2340 0.2635 0.0053; 0.2347 0.2583 0.4994", "Sc": "0.7768 0.4687 0.7396", "O": "0.8564 0.8480 0.8718; 0.8824 0.8519 0.6247; 0.8665 0.8569 0.3777; 0.8781 0.8533 0.1331; 0.9169 0.5914 0.8224; 0.8183 0.5886 0.5691; 0.9334 0.5912 0.3207; 0.8148 0.5915 0.0702; 0.8722 0.3449 0.8749; 0.8858 0.3504 0.6223; 0.8641 0.3577 0.3746; 0.8842 0.3615 0.1257; 0.9296 0.0862 0.7977; 0.8106 0.0839 0.5627; 0.9337 0.0929 0.3222; 0.8101 0.0978 0.0800; 0.6139 0.8625 0.8731; 0.6293 0.8915 0.6238; 0.6140 0.8924 0.3749; 0.6330 0.9009 0.1257; 0.5753 0.6523 0.5860; 0.6830 0.6610 0.3207; 0.5727 0.6589 0.0700; 0.6211 0.3984 0.8735; 0.6352 0.3870 0.6234; 0.6153 0.3951 0.3744; 0.6337 0.3937 0.1261; 0.6787 0.1505 0.8269; 0.5656 0.1580 0.5724; 0.6790 0.1603 0.3217; 0.5613 0.1629 0.0680; 0.3606 0.8577 0.8708; 0.3789 0.8599 0.6191; 0.3638 0.8570 0.3715; 0.3881 0.8576 0.1204; 0.4434 0.5934 0.8246; 0.3230 0.5965 0.5773; 0.4345 0.5942 0.3266; 0.3214 0.5932 0.0740; 0.3694 0.3565 0.8752; 0.3863 0.3566 0.6254; 0.3669 0.3582 0.3762; 0.3832 0.3580 0.1263; 0.4334 0.0869 0.8160; 0.3152 0.0918 0.5702; 0.4330 0.0919 0.3203; 0.3173 0.0900 0.0682; 0.1189 0.8823 0.8662; 0.1318 0.8925 0.6215; 0.1142 0.8947 0.3740; 0.1415 0.8864 0.1279; 0.1809 0.6501 0.8221; 0.0684 0.6566 0.5717; 0.1822 0.6585 0.3226; 0.0639 0.6613 0.0677; 0.1184 0.3935 0.8761; 0.1364 0.3933 0.6264; 0.1165 0.3947 0.3764; 0.1351 0.4045 0.1269; 0.1788 0.1546 0.8291; 0.0678 0.1597 0.5690; 0.1850 0.1608 0.3208; 0.0724 0.1751 0.0787"}}, "run_times": ["one phase's search with PET-MAD, and its r²SCAN+rVV10 relaxations in our DFT code, 6 runs (95 atoms): 449 to 1,331 s each on 8 vCPUs (AMD EPYC).", "r²SCAN+rVV10 relaxations and responses to fields and strains, for 3 phases, in our DFT code (95 atoms): 2,407 s on 16 vCPUs (AMD EPYC).", "the phases relaxed again in r²SCAN, in our DFT code, with steps from PET-MAD (95 atoms): 204 s on 8 vCPUs (AMD EPYC).", "r²SCAN relaxations and responses to fields and strains, for 3 phases, in our DFT code (95 atoms): 1,166 s on 16 vCPUs (AMD EPYC).", "the phases relaxed again in PBEsol, in our DFT code, with steps from PET-MAD (95 atoms): 129 s on 8 vCPUs (AMD EPYC).", "PBEsol relaxations and responses to fields and strains, for 3 phases, in our DFT code (95 atoms): 919 s on 16 vCPUs (AMD EPYC).", "the phases relaxed again in LDA, in our DFT code, with steps from PET-MAD (95 atoms): 150 s on 8 vCPUs (AMD EPYC).", "LDA relaxations and responses to fields and strains, for 3 phases, in our DFT code (95 atoms): 749 s on 16 vCPUs (AMD EPYC).", "HSE06 relaxations and responses to fields and strains, for 3 phases, in our DFT code (95 atoms): 339 s on one H200."]}